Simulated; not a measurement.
{"formula": "Sr2MnPd3Sb4", "space_group": "P-4m2", "property": "magnetic moments under pressure", "method": {"name": "r²SCAN, from cells of slightly less and more volume with the shape and atoms relaxed, at 0 K", "program": "dft", "known_error": "In our tests of r²SCAN on three strongly magnetic metals, the net moment's fall with pressure was within 12% of the measured one in two of them, but three times too small in YFe₂, and in 29 crystals whose d ln m/d ln V was 1 or more, another meta-GGA found no magnetic order in half, and typically differed by a factor of two in the rest."}, "notes": ["The values leave out spin–orbit coupling.", "The remaining notes are on the crystal's structure and ground state.", "r²SCAN can give a metal moments that are too large, or that the real one lacks, and can choose the wrong order."], "caution": "The crystal's structure or ground state is in some doubt; see the notes after the results.", "structure": {"cell": {"a": 4.619, "c": 11.14}, "sites": [["Sr", "2g", 0, 0.5, 0.2496], ["Mn", "1a", 0, 0, 0], ["Pd", "1b", 0.5, 0.5, 0], ["Pd", "2g", 0, 0.5, 0.6265], ["Sb", "1c", 0.5, 0.5, 0.5], ["Sb", "1d", 0, 0, 0.5], ["Sb", "2g", 0, 0.5, 0.8669]], "relaxed_in": "r²SCAN", "starting_structure": "a calculated one from the Alexandria database"}, "values": {"log_moment_slope_with_log_volume": 0.39, "hydrostatic_bulk_modulus_GPa": 74.7}, "ground_state": {"method": "r²SCAN", "program": "dft", "energy_above_hull_meV_per_atom": 4, "magnetic_order": "antiferromagnetic", "kind_of_order_is_decided_in_this_method": false}, "notes_on_the_results": {"notes": ["With 2% less and more volume (steps of 0.02 in ln V), and the shape and atoms relaxed, in the same magnetic order, the pressure changes by +1.57 and −1.42 GPa, which is a bulk modulus of 74.7 GPa. Each 1% of volume changes a by 0.39% and c by 0.23%.", "The integral of the spin density's size, which is 0.49 μB per atom, changes by −0.79% when squeezed and by +0.76% when stretched, so d ln m/d ln V is 0.39.", "The remaining notes are on the crystal's structure and ground state.", "The magnetic order is undecided, since the lowest states are too close to rank with confidence."]}, "run_times": {"this_property": ["r²SCAN relaxation in a fixed cell, 5 runs (20 atoms, 256 k-points, spin-polarised): from 70 s (2 steps) to 95 s (4 steps) on 16 vCPUs (AMD EPYC), summing to 7.3 min."]}}